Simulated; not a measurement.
{"formula": "Ba3CrPu2O9", "space_group": "P-3m1", "property": "magnetic ground state among collinear orders", "method": {"name": "r²SCAN", "program": "dft", "known_error": "On compounds of Ce, Yb and the actinides in our tests, it told rightly whether a magnet has a net moment or is an antiferromagnet in 29 of 41, and gave moments to 30 of 43 that have no magnetic order."}, "notes": ["The moments are spins alone, and a site's is that within a sphere whose radius is about 0.4 of its atom's shortest bond.", "A label such as O1 counts that element's sites, in the structure's order.", "The values with spin–orbit coupling rest on a further run, with no atom moved and the spins started along c. All the others leave it out. A small change in an actinide's spin doesn't show that the coupling matters little.", "A partly filled 5f shell has several states in r²SCAN, and a calculation can end in one that is up to 0.1 eV per atom above the lowest, with another gap and another ranking of the magnetic orders.", "The moments on plutonium are the spins alone, without the orbital moment, which opposes the spin and is usually as large or larger. The real moments on plutonium, and their order, may be quite different, or they may vanish.", "r²SCAN puts the filled 5f levels of plutonium too high and the empty ones too low, so the real gap may be much wider than r²SCAN's, as it was by 1.5 to 2 eV in our tests of three dioxides."], "caution": "Some of these results are doubtful; see the notes after them.", "structure": {"cell": {"a": 5.959, "c": 7.372}, "sites": [["Ba", "1a", 0, 0, 0], ["Ba", "2d", "1/3", "2/3", 0.3426], ["Cr", "1b", 0, 0, 0.5], ["Pu", "2d", "1/3", "2/3", 0.818], ["O", "3e", 0.5, 0, 0], ["O", "6i", 0.1599, 0.8401, 0.6575]], "relaxed_in": "r²SCAN", "starting_structure": "a calculated one from the Alexandria database"}, "values": {"magnetic_order": "ferrimagnetic", "kind_of_order_is_decided_in_this_method": true, "net_moment_μB_per_formula_unit": 4.0, "magnetisation_T": 0.21, "site_moments_μB": {"Cr": -2.4, "Pu": [3.41, 2.75], "O1": -0.04}, "with_spin_orbit": {"sizes_of_spin_moments_μB": {"Cr": 2.4, "Pu": {"from": 2.64, "to": 3.22}}, "net_spin_moment_μB_per_formula_unit": 3.68}, "without_it_on_the_same_k_points": {"sizes_of_spin_moments_μB": {"Cr": 2.4, "Pu": {"from": 2.82, "to": 3.39}}, "net_spin_moment_μB_per_formula_unit": 4.0}, "list_of_orders_from_another_structure_or_filling": [{"order": "spins opposed in all of the Cr–Pu pairs at 4.16 Å and all of the Pu–Pu pairs at 4.35 Å", "energy_meV_per_magnetic_atom": -24}, {"order": "spins opposed in 1/3 of the Cr–Pu pairs at 4.16 Å and 2/3 of the Pu–Pu pairs at 4.35 Å", "energy_meV_per_magnetic_atom": -14.5}, {"order": "spins opposed in half of the Cr–Pu pairs at 4.16 Å and all of the Pu–Pu pairs at 4.35 Å", "energy_meV_per_magnetic_atom": -8.0}, {"order": "parallel spins", "energy_meV_per_magnetic_atom": 0}, {"order": "the ground state's order (spins opposed in all of the Cr–Pu pairs at 4.16 Å and none of the Pu–Pu pairs at 4.35 Å)", "energy_meV_per_magnetic_atom": 14.8}]}, "ground_state": {"method": "r²SCAN", "program": "dft", "energy_above_hull_meV_per_atom": 27}, "notes_on_the_results": {"notes": ["By their coarse meshes of k-points, the list's energies can be several meV off.", "The runs in the list of orders had another structure, spin state or filling of the orbitals than the ground state, so their energies don't measure the coupling of its spins.", "Spins are opposed in all of the Cr–Pu pairs at 4.16 Å and in none of the Pu–Pu pairs at 4.36 Å. The pairs that O bridges at over 140° are Cr–O–Pu at 4.16 Å (178°), all opposed; and Pu–O–Pu at 4.36 Å (180°), all parallel.", "This is the lowest state found from nine collinear starts. The list's distances and energies, per Cr or Pu atom, are from rougher runs with fewer k-points, on the structure to which parallel spins first relaxed. With the two compared states relaxed and with the full k-points, this state lies 10.2 meV per Cr or Pu atom below parallel spins. The order that is lowest in the list ends 29 meV per Cr or Pu atom above this one. The list leaves out further states, from −7.5 up.", "Parallel spins gain 38 meV per Cr or Pu atom by a distortion that changes the crystal's symmetry, to which an opposed order led, and the comparison allows for that. Much of that gain may come from another filling of the f orbitals, and not from the atoms' moves.", "A distortion to a lower symmetry shifts atoms by up to 0.07 Å, which is averaged out in the structure that is given. Before that averaging, half of Pu has 6 O (3 at 2.17, 1 at 2.18 and 2 at 2.25 Å) and half has 6 O (3 at 2.12, 2 at 2.13 and 1 at 2.18 Å); half of Cr has 6 O (2 at 1.99 and 4 at 2.03 Å) and half has 6 O (4 at 2.00 and 2 at 2.04 Å)."]}}